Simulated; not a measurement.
{"formula": "CrPt12Sn3", "space_group": "P4/mmm", "property": "plasma frequency and Fermi velocity", "method": {"name": "r²SCAN", "program": "The DFT code and BoltzTraP2 26.3.1", "known_error": "In our tests on 28 metals, its plasma frequencies missed the measured ones by 13% in the median and were mostly too high, most of all in the magnets Fe and FeSn, at 1.7 and 2.6 times the measured."}, "notes": ["BoltzTraP2 interpolated the bands from 3570 irreducible k-points. The sums over the Fermi surface are at 300 K, without spin–orbit coupling. The plasma frequency is Drude's, unscreened. All electrons are taken to have one mean free path λ, which isn't calculated. Correlations that make electrons heavier are left out.", "These are the figures of the magnetic order that is given, and can change much with that order.", "The remaining notes are on the crystal's structure and ground state.", "r²SCAN puts the magnetic metals Cr, Fe and Co too low in energy beside many of their compounds, so one that has been made can seem unstable, most of all where that element is among its competing phases.", "r²SCAN can give a metal moments that are too large, or that the real one lacks, and can choose the wrong order."], "caution": "The crystal's structure or ground state is in some doubt; see the notes after the results.", "structure": {"cell": {"a": 3.993, "c": 16.002}, "sites": [["Cr", "1a", 0, 0, 0], ["Pt", "1c", 0.5, 0.5, 0], ["Pt", "1d", 0.5, 0.5, 0.5], ["Pt", "2h", 0.5, 0.5, 0.2472], ["Pt", "4i", 0, 0.5, 0.1189], ["Pt", "4i", 0, 0.5, 0.373], ["Sn", "1b", 0, 0, 0.5], ["Sn", "2g", 0, 0, 0.2438]], "relaxed_in": "r²SCAN", "starting_structure": "a calculated one from the Alexandria database"}, "values": {"plasma_frequency_eV": 2.33, "rms_fermi_velocity_1e5_m_per_s": 2.06, "resistivity_times_mean_free_path_1e-16_ohm_m2": 22.5, "lowest_plasma_frequency_eV": 1.46, "highest_plasma_frequency_eV": 2.66, "resistivity_times_mean_free_path_along_best_axis_1e-16_ohm_m2": 17.4, "resistivity_times_mean_free_path_along_worst_axis_1e-16_ohm_m2": 54.3, "spin_polarisation_of_current_percent": 21}, "ground_state": {"method": "r²SCAN", "program": "dft", "energy_above_hull_meV_per_atom": 16, "magnetic_order": "ferromagnetic", "kind_of_order_is_decided_in_this_method": false}, "notes_on_the_results": {"notes": ["The plasma frequency is 2.66 eV in the ab plane and 1.46 along c, with a root mean square of 2.33.", "The resistivity times λ is 17.4 × 10⁻¹⁶ Ω m² in the ab plane and 54.3 along c, with a harmonic mean of 22.5.", "The mean plasma frequency is 1.81 eV for the majority spin and 1.46 eV for the minority spin, which add in squares. In these sums the two spins have 0.60 and 0.18 states per eV and atom, with root-mean-square velocities of 1.84 and 2.68 × 10⁵ m/s. With one relaxation time, the current's spin polarisation is 21%, in favour of the majority spin.", "The remaining notes are on the crystal's structure and ground state.", "The magnetic order is undecided, since the lowest states are too close to rank with confidence."]}, "run_times": {"this_property": ["r²SCAN single point with band energies, 25 runs (16 atoms, 1,152 k-points, spin-polarised): from 53 s (bands at 40 k-points) to 4.5 min (bands at 324 k-points) on 16 vCPUs, summing to 66 min.", "BoltzTraP2, band interpolation and Boltzmann transport, 5 runs (16 atoms, 27 bands): from 4 s (40 irreducible k-points) to 22 s (1,309 irreducible k-points) on 4 vCPUs (AMD EPYC), summing to 43 s.", "BoltzTraP2, band interpolation and Boltzmann transport (16 atoms, 27 bands, 3,570 irreducible k-points): 72 s on 32 vCPUs (Intel Xeon).", "Together these used 18 vCPU-hours."]}}